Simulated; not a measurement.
{"formula": "Ni0.25Mg0.75WO4", "space_group": "P2/c", "property": "random alloy", "of": {"alloy": "Ni1-xMgxWO4", "x": 0.75}, "method": {"name": "r²SCAN+U (U = 2.4 eV on Ni and 3 eV on W) on a special quasirandom cell of 96 atoms, at 0 K and without the entropy of mixing; the gap is HSE06's without spin–orbit coupling, from that cell's highest filled level to its lowest empty one", "program": "The DFT code, and icet 4.0 for the arrangement", "known_error": "In our tests on 44 magnetic insulators of 3d metals, HSE06 missed the measured gap, mostly an edge of absorption, by 0.7 eV on average, and was usually too wide."}, "notes": ["The gap is that of one small arrangement, whose outermost levels may lie on a few atoms, so it can differ in a larger cell.", "In our tests two codes' mixing energies differed by up to 1.3 meV per atom, which here would be 0.04 eV in the interaction parameter.", "r²SCAN+U can choose the wrong magnetic order for an end member, or give one to a crystal that really has none.", "The cell holds only 4 Ni atoms, so it is a rough stand-in for a random alloy.", "The distances are means over each shared site's 6 nearest atoms.", "The formation energy is relative to hcp Mg, Ni's fitted energy, W's fitted energy and O₂'s fitted energy."], "structure": {"cell": {"a": 4.668, "b": 5.678, "c": 4.926, "beta": 90.41}, "sites": [[{"Ni": 0.25, "Mg": 0.75}, "2e", 0, 0.1668, 0.25], ["W", "2f", 0.5, 0.6816, 0.25], ["O", "4g", 0.2425, 0.1229, 0.5988], ["O", "4g", 0.2835, 0.3922, 0.0651]], "relaxed_in": "r²SCAN+U", "starting_structure": "one between the relaxed NiWO4 and MgWO4, both begun in the structure of NiWO4, which is a measured one from the Crystallography Open Database"}, "values": {"band_gap_eV": 4.5, "mixing_energy_meV_per_atom": 0.5, "interaction_parameter_eV_per_shared_site": 0.015, "formation_energy_eV_per_atom": -2.437, "net_spin_moment_μB_per_atom": 0.0, "mean_sizes_of_spin_moments_in_atomic_spheres_μB": {"Ni": 1.71}, "density_g_per_cm3": 7.14, "volume_Å3_per_atom": 10.88, "volume_above_vegards_law_percent": 0.0, "mean_nearest_neighbour_distances_Å": {"Ni–O": 2.07, "Mg–O": 2.09}}, "ground_state": {"method": "r²SCAN+U", "program": "dft", "energy_above_hull_meV_per_atom": 0}, "notes_on_the_results": {"notes": ["The cell's spins were started in the antiferromagnetic order that was found for NiWO4. No other start was tried, so a lower state may exist, and a real alloy's spins may be disordered. The mixing energy is taken from each end member's own lowest state, which for MgWO4 has no moments.", "The structure is the supercell's average, in NiWO4's symmetry, and the atoms lie up to 0.04 Å from its sites. A learned potential took the relaxation's first steps, and DFT finished it."]}, "run_times": {"this_property": ["r²SCAN+U single point, 15 runs: from 8 s (12 atoms, 72 k-points, light settings) to 84 s (24 atoms, 150 k-points, spin-polarised) on 4 vCPUs, summing to 5.2 min.", "r²SCAN+U single point, 6 runs (24 atoms, spin-polarised, light settings): from 7 s (36 k-points) to 10 s (45 k-points) on 16 vCPUs (AMD EPYC), summing to 53 s.", "r²SCAN+U relaxation (12 atoms, 72 k-points, spin-polarised, 7 steps): 41 s on 4 vCPUs (Intel Xeon Platinum 8488C).", "r²SCAN+U single point with band energies, 3 runs (24 atoms, spin-polarised): from 61 s (150 k-points, bands at 26 k-points) to 69 s (24 k-points, bands at 15 k-points) on 4 vCPUs, summing to 3.3 min.", "r²SCAN+U+SOC single point with band energies (24 atoms, 24 k-points, bands at 15 k-points): 99 s on 16 vCPUs (AMD EPYC).", "The learned potential PET-MAD, first guess at the structure, which DFT may not use (12 atoms): 8 s on 4 vCPUs (AMD EPYC).", "r²SCAN+U single point, 2 runs (12 atoms): 19 s (300 k-points) and 22 s (72 k-points, spin-polarised) on 4 vCPUs (Intel Xeon).", "r²SCAN+U single point (96 atoms, 4×4×4 k-mesh, spin-polarised): 7.5 min on 16 vCPUs (Intel Xeon).", "r²SCAN+U relaxation (12 atoms, 72 k-points, 6 steps): 19 s on 4 vCPUs (Intel Xeon).", "r²SCAN+U relaxation (96 atoms, 12 k-points, spin-polarised, 7 steps): 4.0 min on 16 vCPUs (Intel Xeon).", "r²SCAN+U single point with band energies, 3 runs: from 8 s (12 atoms, 300 k-points, bands at 163 k-points) to 16 min (96 atoms, 4×4×4 k-mesh, bands at 36 k-points, spin-polarised) on 16 vCPUs (Intel Xeon), summing to 32 min.", "r²SCAN+U single point with band energies, 2 runs (12 atoms, 300 k-points): 22 s (bands at 30 k-points) and 23 s (bands at 20 k-points) on 4 vCPUs (Intel Xeon).", "The learned potential PET-OMat, relaxations of the shaken end members, with the choice of their supercell (96 atoms): 32 s on 4 vCPUs (AMD EPYC).", "icet and the learned potential PET-OMat, search for a special quasirandom structure, and its relaxation to start DFT from (96 atoms): 30 s on 4 vCPUs (AMD EPYC).", "HSE06 single point with band energies (96 atoms, 8 k-points, bands at 1 k-point, spin-polarised): 6.8 min on 32 vCPUs (Intel Xeon).", "Together these used 17 vCPU-hours.", "Of these, the runs added for a random alloy's supercell (methods run: r²SCAN+U, a learned potential, HSE06) used 16 vCPU-hours.", "A calculation may also rest on runs that weren't added for it.", "Its runs, timed or not, include those on its pure end members."]}}